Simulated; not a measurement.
{"formula": "Hf2Nb2C3", "space_group": "C2/m", "property": "optical response and colour of a metal", "method": {"name": "r²SCAN", "program": "dft", "known_error": "In our tests on 21 metals, its reflectance near 633 nm missed the measured one by 4 percentage points in the median, but by 19 to 28 in copper, TiN and AuAl₂, and in an earlier test by 38 in VN."}, "notes": ["The spectrum is that of independent particles, without local fields or spin–orbit coupling. The free electrons' damping isn't calculated, but taken as 0.1 eV. The transitions between bands are smeared by 0.1 eV, and their lifetimes, which would smooth peaks and dips, are left out.", "A reflectance is a flat surface's at normal incidence, and the colour is that of its mirror reflection in daylight. They and ε are means over polarisations. The film is free-standing and has that mean ε, and the sunlight is AM1.5G. The sphere is far smaller than the wavelength, and a value for a range is a mean over photon energy. The dip is the lowest clear local minimum from 390 to 750 nm, and its place is only rough.", "The lowest plasmon is taken as the first energy at which ε₁ rises through zero with an ε₂ under 2, or under 5 if that zero is sharp. The strongest peak of energy loss can lie far higher. Over 8 eV ε₁ often grazes zero, so the plasmon can be many eV wide, and another zero could have counted. Its energy hasn't been tested against measurement."], "values": {"unscreened_plasma_energy_of_free_electrons_eV": 3.79, "least_unscreened_plasma_energy_over_polarisations_eV": 3.14, "polarisation_of_plasmon_and_onset": "in the direction in which the crystal conducts best", "lowest_plasmon_eV": 21.86, "interband_onset_eV": null, "reflectance_percent": {"450 nm": 42, "550 nm": 44, "633 nm": 48, "650 nm": 49}, "permittivity_at_633_nm": {"ε1": 2.5, "ε2": 17}, "dip_in_reflectance": {"wavelength_nm": 470, "reflectance_percent": 41}, "interband_ε2": {"0.5 eV": 31, "0.75 eV": 32, "1 eV": 25, "1.25 eV": 23, "1.5 eV": 22, "2 eV": 16, "3 eV": 15, "5 eV": 10}, "colour_CIELAB": {"L*": 72, "a*": 3, "b*": 3, "C*": 4}, "sunlight_absorbed_by_an_opaque_piece_percent": 49, "daylight_through_a_10_nm_film_percent": 31, "width_of_hyperbolic_range_eV": 0.0, "absorption_of_a_small_sphere_in_water_um2_per_um3": {"400 to 700 nm": 13, "700 to 1350 nm": 5.6}, "mean_interband_ε2_from_800_to_2500_nm": 27}, "structure": {"cell": {"a": 10.813, "b": 3.239, "c": 5.512, "beta": 103.17}, "sites": [["Hf", "4i", 0.379, 0, 0.1329], ["Nb", "4i", 0.1386, 0, 0.3578], ["C", "2a", 0, 0, 0], ["C", "4i", 0.2502, 0, 0.749]], "relaxed_in": "r²SCAN", "starting_structure": "a calculated one from the Alexandria database"}, "ground_state": {"method": "r²SCAN", "program": "dft", "energy_above_hull_meV_per_atom": 20, "magnetic_order": "none"}, "notes_on_the_results": {"notes": ["The free electrons' plasma energy is 3.79 eV (4.6 along b, 3.5 at 46° from c and 3.1 at 33° from a). The plasmon is given for light polarised in the direction in which the crystal conducts best. That polarisation's ε₁ first rises through zero at 1.08 eV, but with an ε₂ of 16 that is too damped to count as a plasmon. The lowest zero that is sharp, or has little loss, is the plasmon at 21.86 eV.", "Up to 8 eV, the mean ε₂ of the transitions between bands has a local peak of 33 at 0.6 eV. For light polarised in the direction in which the crystal conducts best, the ε₂ of the transitions between bands is already over 1 at 0.3 eV, the lowest energy that is looked at, so no onset is given. A clear window, in which it stays under 1 just above the plasmon, is looked for only where the plasmon lies under 5 eV.", "At 633 nm, depending on the polarisation, the reflectance runs from 47 to 50%, a contrast of 3 points.", "The absorption of a small sphere of it in water has no strong, clear peak between 0.5 and 5 eV, but rises to 46 μm² per μm³ by 5 eV. The sphere's plasmon needs ε₁ near −3.5 and a small ε₂.", "From 4.81 eV to 7.12 eV, ε₁ is negative for one polarisation and positive for another, and that is the widest of several such stretches. But to count as hyperbolic it has to be larger in size than ε₂ in both, and no such range is 0.05 eV wide. Within that stretch it comes nearest at 5.40 eV, where ε is −0.95 + 9.2i along b and 1.5 + 8.1i at 38° from c."]}, "run_times": {"this_property": ["r²SCAN single point with independent-particle optics (7 atoms, 640 k-points, 50 empty bands): 19 min on 4 vCPUs (AMD EPYC)."]}}